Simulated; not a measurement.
{"formula": "Y6Al2O", "space_group": "Fm-3m", "property": "surface energy and work function", "of": {"face": "(1 1 1)", "terminations": ["O, with Y3Al at 1.38 Å beneath it as cut", "Y3Al, with Y3Al at 2.79 Å beneath it as cut"]}, "method": {"name": "r²SCAN on a slab", "program": "dft", "known_error": "In our r²SCAN tests on four faces of Fe and Ni, work functions were 0.25 to 1.0 eV too low, and Fe's mean surface energy matched measurement; other magnets' are untested."}, "notes": ["The slab was started in the crystal's magnetic order, and no other was tried at the face.", "The surface stress is rough: in our test on one face of a metal, it went from 0.8 to 1.9 N/m with the mesh and the thickness.", "The cut breaks 15.2 Y–Al (3.39 Å), 15.2 Y–Y (3.36 Å) and 7.6 Y–O (2.37 Å) bonds per nm², for the two new faces together.", "The slab's two sides differ, so its energy and stress are their means, and any pair of numbers is in the order of the terminations.", "The slab is bare and stoichiometric. A learned potential (PET-OMat) chose its cut and starting positions, from which r²SCAN relaxed it, with its middle held. A reconstruction may have been missed, and no other thickness was tried."], "caution": "The crystal's structure or ground state is in some doubt; see the notes after the results.", "values": {"mean_surface_energy_J_per_m2": 0.97, "work_function_eV": [3.49, 3.37], "mean_tensile_surface_stress_averaged_over_directions_N_per_m": 0.1, "outer_atoms_move_out_from_slab_middle_A": [{"O": -0.39}, {"Al": -0.26, "Y": 0.02}]}, "structure": {"cell": {"a": 9.569}, "sites": [["Y", "24e", 0.2476, 0, 0], ["Al", "8c", 0.25, 0.25, 0.25], ["O", "4a", 0, 0, 0]], "relaxed_in": "r²SCAN", "starting_structure": "a calculated one from the Alexandria database", "slab": {"atoms": 18, "thickness_A": 11.1, "surface_cell": {"a": 6.75, "b": 6.75, "gamma": 120.0}}}, "ground_state": {"method": "r²SCAN", "program": "dft", "energy_above_hull_meV_per_atom": 77, "magnetic_order": "antiferromagnetic"}, "notes_on_the_results": {"notes": ["Another cut of this face gives 0.95 J/m².", "The remaining notes are on the crystal's structure and ground state.", "DFT often gives a metal weak moments that the real one lacks, so this one's may not be real.", "In its magnetic order, a distortion strains the crystal by up to 0.4%, which is averaged out in the structure that is given."]}, "run_times": {"this_property": ["The learned potential PET-OMat, first guess at the structure, which DFT may not use (18 atoms): 11 s on 4 vCPUs (Intel Xeon).", "The learned potential PET-OMat, screening and relaxations of candidate slabs, 4 runs: from 33 s (at most 96 atoms, 1 face) to 2.8 min (at most 96 atoms, 6 faces) on 16 vCPUs, summing to 4.6 min.", "r²SCAN relaxation in a fixed cell, 5 runs (spin-polarised, cell with vacuum): from 44 s (18 atoms, 36 k-points, 4 steps) to 10 min (72 atoms, 16 k-points, 8 steps) on 16 vCPUs (AMD EPYC), summing to 31 min.", "r²SCAN single point, 9 runs (spin-polarised): from 52 s (18 atoms, 64 k-points, cell with vacuum) to 7.6 min (72 atoms, 25 k-points, cell with vacuum) on 16 vCPUs (AMD EPYC), summing to 33 min.", "Together these used 18 vCPU-hours.", "These runs were for 5 cuts of its faces together."]}}